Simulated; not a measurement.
{"formula": "MgF2", "space_group": "P4_2/mnm", "property": "a dopant's or impurity's charge states, levels and formation energy", "of": {"defect": "Mo on Mg's site"}, "series": ["Guests on Mg's site in MgF2 (P4_2/mnm)", "Mo on Mg's site in different crystals"], "results": {"r²SCAN": {"method": {"name": "r²SCAN supercell at one k-point, searched from several starting structures in PBEsol, corrected for its size, and set against HSE06's band edges, with the energies of the states that are stable or nearly so from a larger supercell of 192 atoms", "program": "VASP 6.6.1 for the supercells and the alignment of the band edges, and our DFT code for the host's permittivities, gap in HSE06 and competing phases, with our own scripts for the search, the relaxations and the size correction", "known_error": "As it's run here, against 33 measured levels of 4d and 5d metals on a site (21 in Si or Ge), this method was 0.18 eV off on average, or 14% of the gap (35% at worst), and mostly too high, where guessing mid-gap is 26% off. Any that it didn't find in the gap (5) count as at its edge. That passed our mark. The tests of the method as it's run here weren't blind: the calculation, and our rules for which values count, were refined after results on those cases had been seen, though nothing was fitted to them. Formation energies were checked only for 8 interstitial 3d metals in Si, and were 0.43 eV (16%) from measured ones on average, and mostly too low.", "formation_energies": "They are VASP's, all lowered by 0.21 eV, which is our DFT code's difference from it on single points at a charge of +1, each with its own elements. That is because VASP's PAW files here are lighter. At a charge of +3 the shifted energy still lies about 0.19 eV above our DFT code's."}, "values": {"host_band_gap_in_HSE06_eV": 9.47, "stable_charges": [3, 2, 1, 0, -2], "further_charges_may_be_stable": true, "transition_levels": [{"charges": "+3/+2", "above_valence_band_eV": 0.69, "below_conduction_band_eV": 8.78}, {"charges": "+2/+1", "above_valence_band_eV": 2.67, "below_conduction_band_eV": 6.8}, {"charges": "+1/0", "above_valence_band_eV": 7.14, "below_conduction_band_eV": 2.33}, {"charges": "0/-2", "above_valence_band_eV": 9.31, "below_conduction_band_eV": 0.15}], "formation_energy_with_fermi_level_at_valence_band_top_eV": {"+4": -7.3, "+3": -7.92, "+2": -7.23, "+1": -4.56, "0": 2.58, "-1": 12.02, "-2": 21.2}, "formation_energy_with_fermi_level_in_mid_gap_eV": 0.17, "growth_for_these_energies": {"favours_the_defect": "most", "chemical_potentials_from_elements_at_0_K_eV": {"Mo": 0.0, "Mg": -4.57}, "in_equilibrium_with": ["elemental Mo", "solid MoF₃ from the Materials Project"]}, "unpaired_electrons": {"+3": 1, "+2": 2, "+1": 3, "0": 2, "-2": 4}, "capture_of_a_carrier": {"charge_before": 2, "captures": "electron", "zero_phonon_line_eV": 6.8, "relaxation_energy_eV": 1.64, "mean_phonon_energy_meV": 73, "huang_rhys_factor": 22.5, "classical_barrier_to_nonradiative_capture_eV": 4.06, "emission_peak_if_radiative_eV": 5.16, "emission_width_at_300_K_eV": 0.86}}, "bader_charges": {"method": "Bader's partition of r²SCAN's density in our DFT code, on VASP's structures and spins, in units of e. They are usually much smaller than formal charges.", "by_the_cell's_charge": {"+3": {"guest": 2.97, "atom_that_it_replaces": 1.8, "nearest_neighbours": [{"element": "F", "count": 6, "mean_charge": -0.66, "in_the_perfect_crystal": -0.9}]}, "+2": {"guest": 2.61, "atom_that_it_replaces": 1.8, "nearest_neighbours": [{"element": "F", "count": 6, "mean_charge": -0.75, "in_the_perfect_crystal": -0.9}]}, "+1": {"guest": 2.14, "atom_that_it_replaces": 1.8, "nearest_neighbours": [{"element": "F", "count": 6, "mean_charge": -0.81, "in_the_perfect_crystal": -0.9}]}, "0": {"guest": 1.53, "atom_that_it_replaces": 1.8, "nearest_neighbours": [{"element": "F", "count": 6, "mean_charge": -0.85, "in_the_perfect_crystal": -0.9}]}, "−2": {"guest": 0.25, "atom_that_it_replaces": 1.8, "nearest_neighbours": [{"element": "F", "count": 3, "mean_charge": -0.88, "in_the_perfect_crystal": -0.9}]}}}, "second_code": {"method": "Our DFT code repeated the stable states in r²SCAN as single points on VASP's structures and spins, with its own PAW files and its own energies of the elements. It then searched each for a lower electronic state, with the spin free and the atoms held. The structures, the band edges, any change in a larger supercell and any hydrogen-like estimate are taken from the first calculation, so those aren't checked.", "levels_above_valence_band": {"(+3/+2)": {"VASP_eV": 0.69, "dft_eV": 0.78, "difference_as_percent_of_the_gap": 1.0}, "(+2/+1)": {"VASP_eV": 2.67, "dft_eV": 2.77, "difference_as_percent_of_the_gap": 1.0}, "(+1/0)": {"VASP_eV": 7.14, "dft_eV": 7.2, "difference_as_percent_of_the_gap": 0.7}, "(0/−2)": {"VASP_eV": 9.31, "dft_eV": 9.32, "difference_as_percent_of_the_gap": 0.1}}, "formation_energy_from_the_elements_in_mid_gap": {"VASP_eV": 4.95, "dft_eV": 4.74, "difference_as_percent": -4.3}, "search_by_charge": {"+3": "It found no state more than 0.05 eV lower.", "+2": "It found no state more than 0.05 eV lower.", "+1": "It found no state more than 0.05 eV lower.", "0": "It found no state more than 0.05 eV lower.", "−2": "It found no state more than 0.05 eV lower."}}}, "HSE06": {"method": {"name": "HSE06 supercell at one k-point, with the atoms relaxed from where r²SCAN left them after a search in PBEsol, and also from where the other hybrid did, and corrected for its size, with r²SCAN's changes of energy in a larger supercell of 192 atoms", "program": "Our DFT code, after the semilocal runs in VASP 6.6.1, with our own scripts for the search, the relaxations and the size correction", "known_error": "As it's run here, against 33 measured levels of 4d and 5d metals on a site (21 in Si or Ge), this method was 0.12 eV off on average, or 10% of the gap (32% at worst), and mostly too high, where guessing mid-gap is 26% off. Any that it didn't find in the gap (6) count as at its edge. That passed our mark. The tests of the method as it's run here weren't blind: the calculation, and our rules for which values count, were refined after results on those cases had been seen, though nothing was fitted to them."}, "values": {"host_band_gap_eV": 9.47, "stable_charges": [3, 2, 1, 0, -2], "further_charges_may_be_stable": true, "transition_levels": [{"charges": "+3/+2", "above_valence_band_eV": 0.62, "below_conduction_band_eV": 8.84}, {"charges": "+2/+1", "above_valence_band_eV": 2.69, "below_conduction_band_eV": 6.78}, {"charges": "+1/0", "above_valence_band_eV": 7.13, "below_conduction_band_eV": 2.34}, {"charges": "0/-2", "above_valence_band_eV": 9.43, "below_conduction_band_eV": 0.03}], "capture_of_a_carrier": {"charge_before": 2, "captures": "electron", "zero_phonon_line_eV": 6.78, "relaxation_energy_eV": 1.65, "mean_phonon_energy_meV": 73, "huang_rhys_factor": 22.6, "classical_barrier_to_nonradiative_capture_eV": 3.98, "emission_peak_if_radiative_eV": 5.13, "emission_width_at_300_K_eV": 0.87}}}, "DD-RSH-CAM": {"method": {"name": "DD-RSH-CAM supercell at one k-point, with the atoms relaxed from where r²SCAN left them after a search in PBEsol, and also from where the other hybrid did, and corrected for its size, with r²SCAN's changes of energy in a larger supercell of 192 atoms", "program": "Our DFT code, after the semilocal runs in VASP 6.6.1, with our own scripts for the search, the relaxations and the size correction", "known_error": "As it's run here, against 31 measured levels of 4d and 5d metals on a site (21 in Si or Ge), this method was 0.17 eV off on average, or 13% of the gap (32% at worst), and mostly too high, where guessing mid-gap is 25% off. Any that it didn't find in the gap (6) count as at its edge. That passed our mark. It gave no value for 2 more. The tests of the method as it's run here weren't blind: the calculation, and our rules for which values count, were refined after results on those cases had been seen, though nothing was fitted to them."}, "values": {"host_band_gap_eV": 14.21, "stable_charges": [4, 3, 2, 1, 0, -2], "further_charges_may_be_stable": true, "transition_levels": [{"charges": "+4/+3", "above_valence_band_eV": 1.84, "below_conduction_band_eV": 12.38}, {"charges": "+3/+2", "above_valence_band_eV": 3.22, "below_conduction_band_eV": 10.99}, {"charges": "+2/+1", "above_valence_band_eV": 5.41, "below_conduction_band_eV": 8.81}, {"charges": "+1/0", "above_valence_band_eV": 10.46, "below_conduction_band_eV": 3.76}, {"charges": "0/-2", "above_valence_band_eV": 12.95, "below_conduction_band_eV": 1.27}], "capture_of_a_carrier": {"charge_before": 2, "captures": "electron", "zero_phonon_line_eV": 8.81, "relaxation_energy_eV": 1.9, "mean_phonon_energy_meV": 76, "huang_rhys_factor": 25.1, "classical_barrier_to_nonradiative_capture_eV": 6.27, "emission_peak_if_radiative_eV": 6.91, "emission_width_at_300_K_eV": 0.94}}}}, "agreement": "The functionals r²SCAN, HSE06 and DD-RSH-CAM agree that this defect can turn positive (a donor level) or negative (an acceptor level), but not on its charges: in r²SCAN and HSE06 it is stable at a charge of +3, +2, +1, 0 and −2; in DD-RSH-CAM at +4, +3, +2, +1, 0 and −2. A level counts here however deep it is, and needn't dope the crystal. Further charges may be stable in each. Of the levels that can be compared, (+3/+2) differs most: r²SCAN, HSE06 and DD-RSH-CAM put it 7%, 7% and 23% of the way up their gaps, and differ by 16% of the gap. These results aren't independent: the hybrids start from r²SCAN's structures and spins, or from each other's, and try no other charge, and r²SCAN takes HSE06's band edges.", "formation_energy_from_the_elements_in_mid_gap": {"about": "The guest comes from its element at 0 K, and any atom that it replaces returns to its own, so no compound limits their chemical potentials. The Fermi level is in the middle of HSE06's gap, and each method has its own lowest charge there. The elements have r²SCAN's structures and magnetic orders in each method, but for weak moments and moves worth under 0.05 eV, and any change that r²SCAN found in a larger supercell is added in each. Unless it's noted otherwise, the r²SCAN and rev-vdW-DF2 values are VASP's, shifted by our DFT code's difference from it on single points in r²SCAN. The HSE06 value comes from the same code and supercells as its levels, with no dispersion forces. The rev-vdW-DF2 value comes from single points in VASP on r²SCAN's structures and spins, at each charge within 0.5 eV of the lowest in r²SCAN. HSE06's and rev-vdW-DF2's formation energies haven't been checked against measurements. HSE06's value rests on elemental Mo, and a hybrid is poorly suited to a metal with partly filled d bands. The shift of VASP's values is 0.21 eV downwards.", "r²SCAN": {"program": "VASP, shifted towards our DFT code", "charge": 1, "energy_eV": 4.74}, "HSE06": {"program": "our DFT code", "charge": 1, "energy_eV": 4.43, "by_charge_with_fermi_level_at_valence_band_top_eV": {"+3": -3.61, "+2": -2.99, "+1": -0.3, "0": 6.83, "−2": 25.7}}, "rev-vdW-DF2": {"program": "VASP, shifted towards our DFT code", "charge": 1, "energy_eV": 5.46}, "agreement": {"on_the_sign": "they agree", "spread_eV": 1.03, "spread_as_percent_of_the_mean_size": 21}}, "explaining_quantities": {"about": "These are for the first supercell, and the charges that came out stable, except those whose energy is only an estimate. Each functional relaxes from the last one's structure, and stops once it's predicted to gain under 8 meV more (16 in r²SCAN, after its first step), so distances may be a few hundredths of an Å off its own minimum, or still the last one's. One k-point can split bonds that should be equal, by as much as 6% for a soft centre in a narrow gap, and so a splitting of that size doesn't show a real distortion. A guest's move off its site may be false too. Orbitals are Kohn–Sham ones at the supercell's one k-point, which misses the band edges, and count from that functional's own valence-band top with no correction for the cell's charge, so they aren't transition levels. The nearest atoms needn't all be bonded.", "host_band_edges_on_r²SCAN's_structure_with_the_mean_potentials_aligned": {"r²SCAN": {"valence_band_top_eV": 0.0, "conduction_band_bottom_eV": 8.05}, "HSE06": {"valence_band_top_eV": -1.13, "conduction_band_bottom_eV": 8.34}}, "host_static_permittivity_in_r²SCAN_principal_values": [4.6, 5.4, 5.4], "r²SCAN": {"moments_and_shares": "within VASP's atomic spheres", "nearest_atoms_of_the_replaced_atom_Å": {"F": [1.98, 1.98, 1.99, 1.99, 1.99, 1.99]}, "by_charge": {"+3": {"no_atom_moved_in_this_functional": true, "nearest_atoms_Å": {"F": [1.85, 1.86, 1.91, 1.92, 1.92, 1.92]}, "guest_off_its_site_Å": 0.0, "largest_move_of_a_host_atom_Å": 0.22, "the_cell's_moment_μB": 1, "moment_on_the_guest_μB": 0.88, "highest_filled_orbital": {"eV": 0.26, "percent_on_the_guest": 76}, "lowest_empty_orbital": {"eV": 1.2, "percent_on_the_guest": 76}}, "+2": {"nearest_atoms_Å": {"F": [1.94, 1.94, 1.94, 1.95, 2.01, 2.02]}, "guest_off_its_site_Å": 0.0, "largest_move_of_a_host_atom_Å": 0.15, "the_cell's_moment_μB": 2, "moment_on_the_guest_μB": 1.75, "highest_filled_orbital": {"eV": 1.63, "percent_on_the_guest": 78}, "lowest_empty_orbital": {"eV": 2.37, "percent_on_the_guest": 81}}, "+1": {"nearest_atoms_Å": {"F": [2.05, 2.05, 2.06, 2.06, 2.06, 2.06]}, "guest_off_its_site_Å": 0.01, "largest_move_of_a_host_atom_Å": 0.11, "the_cell's_moment_μB": 3, "moment_on_the_guest_μB": 2.65, "highest_filled_orbital": {"eV": 3.02, "percent_on_the_guest": 85}, "lowest_empty_orbital": {"eV": 6.13, "percent_on_the_guest": 92}}, "0": {"nearest_atoms_Å": {"F": [2.09, 2.09, 2.18, 2.18, 2.18, 2.18]}, "guest_off_its_site_Å": 0.0, "largest_move_of_a_host_atom_Å": 0.2, "the_cell's_moment_μB": 2, "moment_on_the_guest_μB": 1.79, "highest_filled_orbital": {"eV": 6.71, "percent_on_the_guest": 93}, "lowest_empty_orbital": {"eV": 7.79, "percent_on_the_guest": 92}}, "-2": {"nearest_atoms_Å": {"F": [2.09, 2.24, 2.41, 2.57, 2.62, 2.83]}, "guest_off_its_site_Å": 0.79, "largest_move_of_a_host_atom_Å": 2.1, "the_cell's_moment_μB": 4, "moment_on_the_guest_μB": 3.46, "highest_filled_orbital": {"eV": 6.21, "percent_on_the_guest": 86}, "lowest_empty_orbital": {"eV": 8.5, "percent_on_the_guest": 83}}}}, "HSE06": {"moments_and_shares": "Hirshfeld's and Voronoi's, in our DFT code", "nearest_atoms_of_the_replaced_atom_Å": {"F": [1.98, 1.98, 1.99, 1.99, 1.99, 1.99]}, "by_charge": {"+3": {"nearest_atoms_Å": {"F": [1.83, 1.84, 1.89, 1.9, 1.9, 1.9]}, "guest_off_its_site_Å": 0.0, "largest_move_of_a_host_atom_Å": 0.23, "the_cell's_moment_μB": 1, "moment_on_the_guest_μB": 0.82, "highest_filled_orbital": {"eV": 0.39, "percent_on_the_guest": 63}, "lowest_empty_orbital": {"eV": 3.02, "percent_on_the_guest": 66}}, "+2": {"nearest_atoms_Å": {"F": [1.93, 1.93, 1.93, 1.94, 1.99, 2.0]}, "guest_off_its_site_Å": 0.01, "largest_move_of_a_host_atom_Å": 0.16, "the_cell's_moment_μB": 2, "moment_on_the_guest_μB": 1.67, "highest_filled_orbital": {"eV": 1.83, "percent_on_the_guest": 67}, "lowest_empty_orbital": {"eV": 4.29, "percent_on_the_guest": 70}}, "+1": {"nearest_atoms_Å": {"F": [2.03, 2.03, 2.04, 2.04, 2.05, 2.05]}, "guest_off_its_site_Å": 0.01, "largest_move_of_a_host_atom_Å": 0.11, "the_cell's_moment_μB": 3, "moment_on_the_guest_μB": 2.54, "highest_filled_orbital": {"eV": 3.39, "percent_on_the_guest": 74}, "lowest_empty_orbital": {"eV": 8.0, "percent_on_the_guest": 75}}, "0": {"nearest_atoms_Å": {"F": [2.08, 2.08, 2.16, 2.16, 2.16, 2.16]}, "guest_off_its_site_Å": 0.0, "largest_move_of_a_host_atom_Å": 0.18, "the_cell's_moment_μB": 2, "moment_on_the_guest_μB": 1.72, "highest_filled_orbital": {"eV": 7.11, "percent_on_the_guest": 77}, "lowest_empty_orbital": {"eV": 9.78, "percent_on_the_guest": 74}}, "-2": {"nearest_atoms_Å": {"F": [2.1, 2.22, 2.41, 2.57, 2.64], "Mg": [2.82]}, "guest_off_its_site_Å": 0.81, "largest_move_of_a_host_atom_Å": 2.1, "the_cell's_moment_μB": 4, "moment_on_the_guest_μB": 3.5, "highest_filled_orbital": {"eV": 6.86, "percent_on_the_guest": 36}, "lowest_empty_orbital": {"eV": 10.0, "percent_on_the_guest": 52}}}}, "DD-RSH-CAM": {"moments_and_shares": "Hirshfeld's and Voronoi's, in our DFT code", "nearest_atoms_of_the_replaced_atom_Å": {"F": [1.99, 1.99, 1.99, 1.99, 1.99, 1.99]}, "by_charge": {"+4": {"nearest_atoms_Å": {"F": [1.83, 1.83, 1.86, 1.86, 1.87, 1.88, 1.96, 2.08]}, "guest_off_its_site_Å": 0.83, "largest_move_of_a_host_atom_Å": 0.82, "the_cell's_moment_μB": 0, "highest_filled_orbital": {"eV": -0.22, "percent_on_the_guest": 0}, "lowest_empty_orbital": {"eV": 7.32, "percent_on_the_guest": 67}}, "+3": {"nearest_atoms_Å": {"F": [1.81, 1.82, 1.87, 1.87, 1.88, 1.88]}, "guest_off_its_site_Å": 0.01, "largest_move_of_a_host_atom_Å": 0.23, "the_cell's_moment_μB": 1, "moment_on_the_guest_μB": 0.83, "highest_filled_orbital": {"eV": 0.54, "percent_on_the_guest": 62}, "lowest_empty_orbital": {"eV": 7.92, "percent_on_the_guest": 69}}, "+2": {"nearest_atoms_Å": {"F": [1.91, 1.91, 1.91, 1.91, 1.97, 1.98]}, "guest_off_its_site_Å": 0.0, "largest_move_of_a_host_atom_Å": 0.16, "the_cell's_moment_μB": 2, "moment_on_the_guest_μB": 1.69, "highest_filled_orbital": {"eV": 2.06, "percent_on_the_guest": 67}, "lowest_empty_orbital": {"eV": 9.37, "percent_on_the_guest": 72}}, "+1": {"nearest_atoms_Å": {"F": [2.03, 2.03, 2.03, 2.03, 2.04, 2.04]}, "guest_off_its_site_Å": 0.01, "largest_move_of_a_host_atom_Å": 0.11, "the_cell's_moment_μB": 3, "moment_on_the_guest_μB": 2.59, "highest_filled_orbital": {"eV": 3.75, "percent_on_the_guest": 76}, "lowest_empty_orbital": {"eV": 13.4, "percent_on_the_guest": 72}}, "0": {"nearest_atoms_Å": {"F": [2.09, 2.09, 2.16, 2.16, 2.16, 2.16]}, "guest_off_its_site_Å": 0.0, "largest_move_of_a_host_atom_Å": 0.18, "the_cell's_moment_μB": 2, "moment_on_the_guest_μB": 1.75, "highest_filled_orbital": {"eV": 8.26, "percent_on_the_guest": 79}, "lowest_empty_orbital": {"eV": 14.81, "percent_on_the_guest": 2}}, "-2": {"nearest_atoms_Å": {"F": [2.07, 2.21, 2.4, 2.62, 2.63], "Mg": [2.87]}, "guest_off_its_site_Å": 0.8, "largest_move_of_a_host_atom_Å": 2.11, "the_cell's_moment_μB": 4, "moment_on_the_guest_μB": 3.61, "highest_filled_orbital": {"eV": 8.91, "percent_on_the_guest": 32}, "lowest_empty_orbital": {"eV": 14.93, "percent_on_the_guest": 18}}}}}, "structure": {"host": {"relaxed_in": "r²SCAN", "relaxed_by": "our DFT code", "cell": {"a": 4.619, "c": 3.045}, "sites": [["Mg", "2a", 0, 0, 0], ["F", "4f", 0.303, 0.303, 0]], "starting_structure": "a measured one from the Crystallography Open Database"}, "defect_in_r²SCAN": {"supercell_vectors_Å": [[9.239, 0.0, -3.045], [0.0, 4.619, -9.134], [4.619, 9.239, 0.0]], "the_16_nearest_atoms_from_the_guest_by_charge_Å": {"+3": [["F", -1.31, -1.31, 0.01], ["F", 1.31, 1.31, 0.0], ["F", 0.88, -0.87, -1.46], ["F", -0.88, 0.88, -1.45], ["F", -0.88, 0.87, 1.47], ["F", 0.89, -0.87, 1.46], ["Mg", 0.0, 0.01, -3.24], ["Mg", 0.0, 0.0, 3.25], ["F", 1.37, -3.13, -0.01], ["F", -1.37, 3.14, 0.02], ["F", -3.19, 1.38, 0.03], ["F", 3.19, -1.37, -0.02], ["F", -1.38, -1.37, -2.97], ["F", 1.39, 1.38, 2.97], ["F", 1.41, 1.37, -2.98], ["F", -1.4, -1.37, 2.98]], "+2": [["F", -1.37, -1.37, 0.0], ["F", -0.89, 0.88, 1.48], ["F", 1.38, 1.37, -0.01], ["F", 0.89, -0.88, -1.49], ["F", 0.92, -0.91, 1.55], ["F", -0.91, 0.91, -1.56], ["Mg", 0.02, -0.02, 3.19], ["Mg", -0.02, 0.02, -3.2], ["F", -1.37, 3.15, 0.0], ["F", 1.37, -3.15, -0.01], ["F", -3.18, 1.38, 0.01], ["F", 3.19, -1.37, -0.02], ["F", 1.39, 1.39, 3.0], ["F", -1.41, -1.37, 3.0], ["F", -1.38, -1.39, -3.01], ["F", 1.41, 1.37, -3.01]], "+1": [["F", 1.45, 1.44, 0.0], ["F", -1.45, -1.44, 0.01], ["F", 0.92, -0.92, -1.59], ["F", -0.92, 0.92, -1.59], ["F", 0.92, -0.92, 1.6], ["F", -0.92, 0.92, 1.6], ["Mg", 0.0, 0.0, -3.15], ["Mg", 0.0, 0.0, 3.16], ["F", 1.38, -3.17, 0.0], ["F", -1.38, 3.17, 0.01], ["F", 3.19, -1.38, 0.0], ["F", -3.19, 1.38, 0.01], ["F", -1.4, -1.4, -3.02], ["F", 1.41, 1.39, -3.02], ["F", 1.4, 1.4, 3.03], ["F", -1.41, -1.39, 3.04]], "0": [["F", 1.48, 1.48, 0.0], ["F", -1.48, -1.48, 0.0], ["F", 0.95, -0.95, 1.71], ["F", -0.96, 0.95, 1.71], ["F", -0.95, 0.95, -1.72], ["F", 0.96, -0.95, -1.72], ["Mg", 0.0, 0.0, 3.12], ["Mg", 0.0, 0.0, -3.13], ["F", 1.4, -3.21, -0.01], ["F", -1.4, 3.2, 0.0], ["F", -3.22, 1.39, 0.0], ["F", 3.22, -1.4, 0.0], ["Mg", 2.33, -2.32, 1.52], ["Mg", -2.33, 2.32, -1.53], ["Mg", -2.33, 2.32, 1.53], ["Mg", 2.33, -2.32, -1.53]], "-2": [["F", -1.78, 0.71, 0.86], ["F", 1.56, -0.51, -1.53], ["F", -0.27, 1.62, -1.77], ["F", 1.72, -0.47, 1.86], ["F", 0.04, 1.78, 1.92], ["F", 2.12, 1.87, 0.02], ["Mg", -1.61, -1.88, -1.41], ["Mg", -1.67, -1.86, 1.52], ["Mg", 0.66, 0.48, -3.0], ["Mg", 0.69, 0.48, 3.14], ["F", -0.74, -0.92, -3.05], ["F", -0.79, -0.89, 3.13], ["F", 2.07, -2.78, 0.07], ["F", -3.09, -0.47, -1.5], ["Mg", -1.67, 2.64, 1.54], ["Mg", -1.71, 2.87, -1.55]]}}}, "notes": {"on all the methods": ["Charges from +4 to −2 were calculated, in a supercell of 78 atoms whose images lie 9.7 Å apart. There, at one mean-value k-point, away from Γ, VASP relaxed 104 defect structures with PBEsol, and then, with r²SCAN, the best at each charge that the defect held. A relaxation stops, often at its first step in the second functional, once it is predicted to gain under 4 meV more in the first or 8 meV in the second (16 after its first step), and that gain is counted. One that runs out of steps may have up to 50 meV left. The size correction (after Kumagai and Oba) uses a static permittivity of 4.6 to 5.4 by axis. Of the structures in PBEsol, 48 began from random distortions, at charges of +3, +2, +1, 0, −1 and −2. Where PBEsol left other forms near the best there, the lowest few were relaxed in r²SCAN too. Last, seven in PBEsol began from the best structure of a nearby charge. That stage found no clearly lower state that is counted. Since the first supercell's size can decide between close structures, one more of them, at a charge of +3, was relaxed in r²SCAN in a larger one too. No clearly lower state came of that.", "Only the nearest neighbours are listed, so longer bonds may be left out.", "Every value leaves out spin–orbit coupling, which in r²SCAN hardly changes the host's gap.", "The host was relaxed with its symmetry kept. On a coarser k-mesh that both codes took, VASP's gap with the supercell's PAW files differs from our DFT code's in HSE06 by −0.035 eV (−0.4%), and in DD-RSH-CAM by −0.087 eV (−0.6%). The conduction-band bottom is set by our DFT code's gap, so depths below it from VASP's cells would change by as much against VASP's own.", "DD-RSH-CAM's share of exact exchange comes from the electronic permittivity in r²SCAN, and wasn't made self-consistent. Fitted to the screening in the random-phase approximation on r²SCAN's bands, its inverse range is 1.53 Å⁻¹.", "The search can still miss a lower structure. In 91 settled defects of a random sample, twelve further random starting structures at each charge that they held lowered the least energy at some Fermi level by over 0.1 eV in 11, in r²SCAN's first supercell. The median of those falls was 0.4 eV (17% of the gap), and the largest 1.9 eV. Counting unstable charges too, 27 of 424 states fell by over 0.1 eV. This record's values include no such further random structures.", "To scale any error here, 0.1 eV is 1.1% of this crystal's gap in HSE06. The tests and other runs of ours that the methods' notes cite mostly used earlier builds of the programs."], "on r²SCAN": ["Aligned by the mean electrostatic potential, HSE06's valence-band top lies 1.13 eV below r²SCAN's, and its conduction-band bottom 0.29 eV above r²SCAN's, whose gap is 8.05 eV with the supercell's settings. Unless it is said below, a deep level stays put while those edges move, so its depth changes by that edge's shift.", "With r²SCAN, VASP also relaxed the states that are stable or nearly so in a larger supercell, of 192 atoms whose images lie 13.1 Å apart, and corrected them likewise. That changed their energies by +0.31 eV at +3, +0.13 eV at +2, +0.03 eV at +1, −0.01 eV at 0, −0.04 eV at −1 and +0.04 eV at −2. The results include those changes, while the structures and the relaxation that follows a capture are the first cell's. Any other charge takes the change of the nearest one that was repeated. Counting from the valence-band top, the first cell alone gave (+3/+2) at 0.86 eV; (+2/+1) at 2.77 eV; (+1/0) at 7.18 eV; (0/−2) at 9.29 eV. A still larger cell might move (+3/+2) and (+2/+1) by up to as much again, either way.", "The level (0/−2) takes more than one electron at once (negative U), and there the charge −1 lies 0.13 eV higher.", "At a charge of +3, with one unpaired electron and 86% of the atoms' spin on one Mo, it has 6 F at 1.85 to 1.92 Å, where Mg had 6 F at 1.99 Å. At a charge of +2, with two unpaired electrons and 92% of the atoms' spin on one Mo, it has 6 F at 1.94 to 2.02 Å, where Mg had 6 F at 1.99 Å. At a charge of +1, with three unpaired electrons and 94% of the atoms' spin on one Mo, it has 6 F at 2.06 Å, where Mg had 6 F at 1.99 Å. At a charge of 0, with two unpaired electrons and 95% of the atoms' spin on one Mo, it has 6 F at 2.09 to 2.18 Å, where Mg had 6 F at 1.99 Å. At a charge of −2, with four unpaired electrons and 95% of the atoms' spin on one Mo, it has 3 F at 2.09 to 2.41 Å, where Mg had 6 F at 1.99 Å (of which 3 F are now 2.57 to 2.83 Å away), and lies 0.8 Å off the site, and one F atom has moved 2.1 Å off its site.", "At a charge of +4 it or the atoms near it can rearrange, but the best such structure that was found misses being stable by 0.62 eV where it comes nearest: it has 8 F at 1.86 to 2.19 Å, where Mg had 6 F at 1.99 Å, and lies 0.7 Å off the site, and 4 F atoms have moved 0.6 to 0.7 Å towards the defect's site.", "At a charge of +2 the defect can capture an electron from the conduction-band bottom, which frees 6.80 eV. The atoms then move, by 1.6 amu^½ Å in mass-weighted distance, and give 1.64 eV to phonons, so the emission peaks at 5.16 eV. Of that relaxation, 0.65 eV is the correction for the cell's size, mostly for the ions' polarisation beyond it. The motion and its forces are only those within the cell. By the forces that set off that motion, the phonons' mean energy is 73 meV, and so the Huang–Rhys factor is 23. That makes the band 0.81 eV wide at half its height in the cold, and 0.86 eV at 300 K. The two states' parabolas cross 4.1 eV up, which is the classical barrier to capture without light. Any error in HSE06's gap passes into these energies. Stiff modes rule the phonons' mean energy, so the Huang–Rhys factor is a lower bound. This isn't the light of a transition within Mo's own d or f shells, which wasn't calculated. In our tests of an earlier version of this method in GaN, emission peaks were 0.15 to 0.9 eV too low, or 4 to 26% of its gap.", "At a charge of +4 at least one starting structure didn't settle, or moved atoms too far out for this cell, and is left out. Where Mo has a partly filled d or f shell, its levels are less sure, since r²SCAN misplaces such a shell. That near the conduction-band bottom, and at so high a charge, (0/−2) may not lie in the gap at all, given the error of the correction for the cell's size. The search stops at a charge of −2, though the defect may have room for more electrons. So a level may be missing, and the formation energy too high where the Fermi level is high. Runs beyond it were made, but some didn't settle or moved atoms too far out for this cell.", "F₂ is taken as no richer than at 1000 K and 1 bar, and all else is at 0 K. With the Fermi level less than 4.56 eV above the valence-band top its energy is below zero, so it would form until it had pushed the Fermi level back.", "The size correction reaches 6.8 eV in the first supercell, so the energy at a charge of +4, +3 and +2 is less sure. The level (+3/+2) lies inside r²SCAN's own valence band, and would leave the gap if it moved with that edge to HSE06's. The level (0/−2) lies inside r²SCAN's own conduction band, and would leave the gap if it moved with that edge to HSE06's. By this method, the last hole at a charge of +3 is bound hardly more deeply, if at all, than one that traps itself in the perfect crystal, which gains 1.42 eV with its self-interaction avoided. So it may belong or pass to the host, and that charge may not be stable. HSE06 often makes so wide a gap too narrow, by a few tenths of an eV or, in the widest, by over 2 eV, so levels may lie further from one edge or both than is given, and one just inside the true gap may be missed. The edges' error also passes into the formation energies of charged states, and of those with a shallow or localised carrier.", "The chemical potentials rest on energies at 0 K in r²SCAN, by our DFT code, of the elements, the host and any competing phases, each relaxed within its symmetry and searched for lower magnetic states in small cells. Those phases were picked from lists of known and predicted crystals by earlier calculations and learned potentials' estimates, so one may have been missed. Unmeasured cells that seem to be only the host with a little of the guest weren't counted."], "on HSE06": ["Our DFT code then relaxed the perfect cell and eight of the defect's structures in HSE06, on the same lattice. The perfect cell's atoms hardly moved. The valence-band top and the gap of 9.47 eV are HSE06's by our DFT code for the crystal's own cell, whose atoms were relaxed likewise, but on a k-mesh and with its symmetry kept. That hardly changed the gap.", "At each structure's end our DFT code searched for a lower electronic state, with the net spin free. The atoms were held in that search, so it can miss a state that is lower only once they have moved. For the states that count it found none more than 0.03 eV lower.", "At a charge of −1 the defect was also relaxed from the structure and spin that it has in DD-RSH-CAM, which gave no clearly lower state that it holds tightly.", "With r²SCAN, VASP also relaxed the states that are stable or nearly so in a larger supercell, of 192 atoms whose images lie 13.1 Å apart, and corrected them likewise. That changed their energies by +0.31 eV at +3, +0.13 eV at +2, +0.03 eV at +1, −0.01 eV at 0, −0.04 eV at −1 and +0.04 eV at −2. HSE06 wasn't run in that cell, and its energies at those charges are given the same changes. A still larger cell might move a level by up to as much again, either way. Any other charge takes the change of the nearest one that was repeated.", "As the Fermi level rises through the gap, the defect's charge goes from +3 to +2, then +1, then 0, then −2. (+3/+2) lies 0.62 eV above the valence-band top and 8.84 eV below the conduction-band bottom. (+2/+1) lies 2.69 eV above the valence-band top and 6.78 eV below the conduction-band bottom. (+1/0) lies 7.13 eV above the valence-band top and 2.34 eV below the conduction-band bottom. (0/−2) lies 9.43 eV above the valence-band top and 0.03 eV below the conduction-band bottom. It takes more than one electron at once (negative U), and there the charge −1 lies 0.15 eV higher.", "Counting from the valence-band top, the study from r²SCAN's energies, in the same gap, has (+3/+2) at 0.69 eV; (+2/+1) at 2.67 eV; (+1/0) at 7.14 eV; (0/−2) at 9.31 eV.", "At a charge of +3, with one unpaired electron and 79% of the atoms' spin on one Mo, it has 6 F at 1.83 to 1.90 Å, where Mg had 6 F at 1.99 Å. At a charge of +2, with two unpaired electrons and 83% of the atoms' spin on one Mo, it has 6 F at 1.93 to 2.00 Å, where Mg had 6 F at 1.99 Å. At a charge of +1, with three unpaired electrons and 85% of the atoms' spin on one Mo, it has 6 F at 2.04 Å, where Mg had 6 F at 1.99 Å. At a charge of 0, with two unpaired electrons and 86% of the atoms' spin on one Mo, it has 6 F at 2.08 to 2.16 Å, where Mg had 6 F at 1.99 Å. At a charge of −2, with four unpaired electrons and 86% of the atoms' spin on one Mo, it has 3 F at 2.10 to 2.41 Å, where Mg had 6 F at 1.99 Å (of which 3 F are now 2.57 to 2.85 Å away), and lies 0.8 Å off the site, and one F atom has moved 2.1 Å off its site.", "The defect's own relaxation in HSE06 gained 0.07 eV at +4, 0.05 eV at +3, 0.03 eV at +2, 0.02 eV at +1, 0.01 eV at 0, 0.03 eV at −1 and 0.01 eV at −2.", "At a charge of +2 the defect can capture an electron from the conduction-band bottom, which frees 6.78 eV. The atoms then move, by 1.6 amu^½ Å in mass-weighted distance, and give 1.65 eV to phonons, so the emission peaks at 5.13 eV. Of that relaxation, 0.65 eV is the correction for the cell's size, mostly for the ions' polarisation beyond it. The motion and its forces are only those within the cell. By the forces that set off that motion, the phonons' mean energy is 73 meV, and so the Huang–Rhys factor is 23. That makes the band 0.82 eV wide at half its height in the cold, and 0.87 eV at 300 K. The two states' parabolas cross 4.0 eV up, which is the classical barrier to capture without light. Any error in HSE06's gap passes into these energies. Stiff modes rule the phonons' mean energy, so the Huang–Rhys factor is a lower bound. This isn't the light of a transition within Mo's own d or f shells, which wasn't calculated. This hybrid's light, as it's calculated here, wasn't checked against measurement.", "At a charge of +4 at least one starting structure didn't settle, or moved atoms too far out for this cell, and is left out. Where Mo has a partly filled d or f shell, its levels are less sure, since its starting structures and spins come from semilocal functionals, and a hybrid too can misplace such a shell. That near the conduction-band bottom, and at so high a charge, (0/−2) may not lie in the gap at all, given the error of the correction for the cell's size. The search stops at a charge of −2, though the defect may have room for more electrons. So a level may be missing where the Fermi level is high. Runs beyond it were made, but some didn't settle or moved atoms too far out for this cell.", "In the study in r²SCAN, the last hole at a charge of +3 is bound hardly more deeply, if at all, than one that traps itself in the perfect crystal, which gains 1.42 eV with its self-interaction avoided. So it may belong or pass to the host, and that charge may not be stable. HSE06 often makes so wide a gap too narrow, by a few tenths of an eV or, in the widest, by over 2 eV, so levels may lie further from one edge or both than is given, and one just inside the true gap may be missed."], "on DD-RSH-CAM": ["Our DFT code then relaxed the perfect cell and eight of the defect's structures in DD-RSH-CAM, on the same lattice. The perfect cell's atoms moved by up to 0.01 Å, which gained 0.03 eV, and the defect's structures were given the same moves beforehand. The valence-band top and the gap of 14.21 eV are DD-RSH-CAM's by our DFT code for the crystal's own cell, whose atoms were relaxed likewise, but on a k-mesh and with its symmetry kept. That widened the gap by 0.01 eV. DD-RSH-CAM's share of exact exchange falls from 100% at short range to 51% at long range, which is the inverse of the crystal's electronic permittivity, and is half way between at 0.3 Å.", "At each structure's end our DFT code searched for a lower electronic state, with the net spin free. The atoms were held in that search, so it can miss a state that is lower only once they have moved. For the states that count it found none more than 0.03 eV lower.", "At a charge of −1 the defect was also relaxed from the structure and spin that it has in HSE06, which gave no clearly lower state that it holds tightly.", "With r²SCAN, VASP also relaxed the states that are stable or nearly so in a larger supercell, of 192 atoms whose images lie 13.1 Å apart, and corrected them likewise. That changed their energies by +0.31 eV at +3, +0.13 eV at +2, +0.03 eV at +1, −0.01 eV at 0, −0.04 eV at −1 and +0.04 eV at −2. DD-RSH-CAM wasn't run in that cell, and its energies at those charges are given the same changes. A still larger cell might move a level by up to as much again, either way. Any other charge takes the change of the nearest one that was repeated.", "As the Fermi level rises through the gap, the defect's charge goes from +4 to +3, then +2, then +1, then 0, then −2. (+4/+3) lies 1.84 eV above the valence-band top and 12.38 eV below the conduction-band bottom. (+3/+2) lies 3.22 eV above the valence-band top and 10.99 eV below the conduction-band bottom. (+2/+1) lies 5.41 eV above the valence-band top and 8.81 eV below the conduction-band bottom. (+1/0) lies 10.46 eV above the valence-band top and 3.76 eV below the conduction-band bottom. (0/−2) lies 12.95 eV above the valence-band top and 1.27 eV below the conduction-band bottom. It takes more than one electron at once, but there the charge −1 lies 0.08 eV higher, so near that a negative U isn't shown.", "Counting from the valence-band top, the study from r²SCAN's energies, in HSE06's gap of 9.5 eV, has (+3/+2) at 0.69 eV; (+2/+1) at 2.67 eV; (+1/0) at 7.14 eV; (0/−2) at 9.31 eV. That puts (+3/+2) 8.78 eV, (+2/+1) 6.80 eV, (+1/0) 2.33 eV and (0/−2) 0.15 eV below HSE06's conduction-band bottom.", "At a charge of +4, it has 8 F at 1.83 to 2.08 Å, where Mg had 6 F at 1.99 Å, and lies 0.8 Å off the site, and 4 F atoms have moved 0.7 to 0.8 Å towards the defect's site. At a charge of +3, with one unpaired electron and 81% of the atoms' spin on one Mo, it has 6 F at 1.81 to 1.88 Å, where Mg had 6 F at 1.99 Å. At a charge of +2, with two unpaired electrons and 85% of the atoms' spin on one Mo, it has 6 F at 1.91 to 1.98 Å, where Mg had 6 F at 1.99 Å. At a charge of +1, with three unpaired electrons and 86% of the atoms' spin on one Mo, it has 6 F at 2.03 Å, where Mg had 6 F at 1.99 Å. At a charge of 0, with two unpaired electrons and 88% of the atoms' spin on one Mo, it has 6 F at 2.09 to 2.16 Å, where Mg had 6 F at 1.99 Å.", "The defect's own relaxation in DD-RSH-CAM gained 0.55 eV at +4, 0.26 eV at +3, 0.11 eV at +2, 0.04 eV at +1, 0.01 eV at 0, 0.16 eV at −1 and 0.07 eV at −2.", "At a charge of +2 the defect can capture an electron from the conduction-band bottom, which frees 8.81 eV. The atoms then move, by 1.7 amu^½ Å in mass-weighted distance, and give 1.90 eV to phonons, so the emission peaks at 6.91 eV. Of that relaxation, 0.67 eV is the correction for the cell's size, mostly for the ions' polarisation beyond it. The motion and its forces are only those within the cell. By the forces that set off that motion, the phonons' mean energy is 76 meV, and so the Huang–Rhys factor is 25. That makes the band 0.89 eV wide at half its height in the cold, and 0.94 eV at 300 K. The two states' parabolas cross 6.3 eV up, which is the classical barrier to capture without light. Any error in DD-RSH-CAM's gap passes into these energies. Stiff modes rule the phonons' mean energy, so the Huang–Rhys factor is a lower bound. This isn't the light of a transition within Mo's own d or f shells, which wasn't calculated. This hybrid's light, as it's calculated here, wasn't checked against measurement.", "At a charge of +4 at least one starting structure didn't settle, or moved atoms too far out for this cell, and is left out. Where Mo has a partly filled d or f shell, its levels are less sure, since its starting structures and spins come from semilocal functionals, and a hybrid too can misplace such a shell. The search stops at a charge of −2, though the defect may have room for more electrons. So a level may be missing where the Fermi level is high. Runs beyond it were made, but some didn't settle or moved atoms too far out for this cell.", "In the study in r²SCAN, the last hole at a charge of +4 and +3 is bound hardly more deeply, if at all, than one that traps itself in the perfect crystal, which gains 1.42 eV with its self-interaction avoided. So it may belong or pass to the host, and those charges may not be stable. In our tests on seven alkali halides, DD-RSH-CAM's gap was within 0.45 eV of the measured one in five, and 0.8 and 1.3 eV too wide in the two fluorides. So this gap may be too wide, and levels may lie nearer one edge or both than is given."]}, "run_times": ["HSE06 single point, with a search for lower states, in our DFT code, 2 runs (78 atoms): 225 to 325 s each on 8 vCPUs (AMD EPYC).", "HSE06 relaxation, with a search for lower states, in our DFT code, 9 runs (78 atoms): 119 to 2,994 s each on 8 vCPUs (AMD EPYC, Intel Xeon).", "HSE06 band edges of the host in our DFT code (6 atoms): 5 s on 16 vCPUs (AMD EPYC).", "HSE06 relaxation of the host's own cell in our DFT code (6 atoms): 10 s on 8 vCPUs (AMD EPYC).", "HSE06 band edges of the host in our DFT code (6 atoms): 11 s on 8 vCPUs (AMD EPYC).", "DD-RSH-CAM single point, with a search for lower states, in our DFT code, 2 runs (78 atoms): 546 to 628 s each on 8 vCPUs (AMD EPYC, Intel Xeon).", "DD-RSH-CAM relaxation, with a search for lower states, in our DFT code, 9 runs (78 atoms): 270 to 5,211 s each on 8 vCPUs (AMD EPYC, Intel Xeon).", "DD-RSH-CAM band edges of the host in our DFT code (6 atoms): 10 s on 16 vCPUs (AMD EPYC).", "DD-RSH-CAM relaxation of the host's own cell in our DFT code (6 atoms): 80 s on 8 vCPUs (Intel Xeon).", "DD-RSH-CAM band edges of the host in our DFT code (6 atoms): 14 s on 8 vCPUs (AMD EPYC).", "HSE06 single point of a reference in our DFT code, 2 runs (1 to 2 atoms): 21 to 24 s each on 8 vCPUs (AMD EPYC).", "r²SCAN single point, with a search for lower states, in our DFT code, 6 runs (78 atoms): 30 to 231 s each on 8 vCPUs (AMD EPYC, Intel Xeon).", "r²SCAN single point of a reference in our DFT code, 2 runs (1 to 2 atoms): 4 s each on 8 vCPUs (AMD EPYC)."]}